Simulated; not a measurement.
{"property": "capture of carriers at a defect's level", "host": "α-Al₂O₃", "formula": "Al2O3", "space_group": "R-3c", "defect": "C on a site of O next to Ca on a site of Al", "symbol": "C_O–Ca_Al", "level": "(+2/+1)", "series": ["Capture at the levels of C_O–Ca_Al in α-Al₂O₃", "Capture at the (+2/+1) level of C_O in α-Al₂O₃, alone and with a neighbouring defect", "Capture at the (+2/+1) level of Ca_Al in α-Al₂O₃, alone and with a neighbouring defect"], "method": "Every value is calculated by DFT, and not measured, in our plane-wave PAW DFT code. Each is under its method's name: the screened hybrid HSE06; DD-r²SCAN, which is r²SCAN with a share of 1/ε∞ = 0.322 of unscreened exact exchange; the middle-range hybrid HISS; or plain r²SCAN, whose gap is too narrow. The cell has 190 sites, on r²SCAN's lattice, with one mean-value k-point and smooth cutoffs centred on 510 eV (HSE06 and HISS) and 540 eV (DD-r²SCAN and r²SCAN). Each charge's start came from a search of many sites, shapes and spins in r²SCAN and HSE06, on an earlier build. HSE06 relaxed those starts. To find two states that a downhill path joins, one charge's structure is then given the other charge and relaxed. Each method relaxed both states at those spins, and followed each along the line through the minima, with closed shells kept unpolarised. Lower electronic states were searched for at both minima's structures, and not at the other points. The points take a looser SCF tolerance than the default, which moved a test's energy by under 0.2 meV. Where the carrier leaves its orbital on the defect, the difference of the two curves is extended as a straight line. Levels have Kumagai and Oba's correction (Phys. Rev. B 89, 195205), and count from that method's own band edges. The ions beyond the cell are added, as a second vibration that a point charge displaces, to the relaxation energies, Huang–Rhys factors, light, barriers and cross-sections. Cross-sections follow Alkauskas, Yan and Van de Walle (Phys. Rev. B 90, 075202), on each method's anharmonic curves. All take HSE06's electron–phonon coupling with the bands within 26 meV of the edge, uncorrected for the cell's charge, and a point charge's Sommerfeld factor at HSE06's harmonic mean mass. That analysis is by our own code. There is no spin–orbit coupling, dispersion term, vibrational entropy or narrowing of the gap by vibrations.", "lab_check": {"result": "This kind missed most of the marks that were set before it was compared with measurements. Only its levels passed. The figures are HSE06's, mostly for Si, Ge and GaN, and no gate oxide or silicon nitride was checked.", "levels": "Passed in HSE06 and DD-r²SCAN, and missed in the other two. 55 of 57 were found, and missed by 0.13 eV on average (10% of the gap), and by up to 0.67. DD-r²SCAN's missed by 0.13, HISS's by 0.18 and r²SCAN's by 0.28. Differences within a host missed by 0.14 eV, which is 90% of their mean size, though those over 0.2 eV had the right sign in 93% of pairs. The only three in oxides (Ga₂O₃ and ZnO) were all about 0.4 eV too shallow (34 to 71% of their depth). HSE06's gaps of GaN and AlN are 8% too narrow, and the other hybrids' 5 to 16% too wide. Oxides' gaps may be further off.", "relaxation_energies": "Missed. 20 were too large by 0.17 eV on average (53% of the measured mean), as an offset and not a factor, and the other hybrids' were larger still. In GaN about 0.07 eV of that comes from how the measured ones are defined. Changes within a host were good to 28%, and those over 0.1 eV had the right sign in 96% of pairs. Ten phonon energies were 37% too low, largely as they leave out the ions beyond the cell.", "light": "Missed. All 16 energies were too low, by 0.45 eV on average (17%; DD-r²SCAN's missed by 12% and HISS's by 11%) and by up to 1.3 in ZnO, though changes over 0.2 eV within a host all had the right sign. Ten widths in GaN were within 11% on average, but their order was unreliable.", "cross_sections": "Missed badly. 30 of 44 got a value. The 16 that release under three times their relaxation energy were off by a median factor of 10, and by up to 10⁵. The other 14 were off by a median factor of about 6,000, and by up to 10¹⁰ or more, nearly all too low, as were all 7 at attractive centres.", "barriers": "Missed. The cross-sections' own had a value for only 11, which missed by 0.02 eV on average, or as much as their size. Of the 16 classical barriers on the curves, 8 were under 0.1 eV, and the rest were 0.12 to 2.3 eV. So a high barrier or a small cross-section here doesn't show that the real capture is slow."}, "known_error": "A random sample, of 69 levels of 25 defects, was repeated in HSE06 in a cell about twice as large, at one k-point. In gaps over 2 eV the levels moved by 0.3% of the gap on average, the relaxation energies by 1.5% of their mean and the barriers by 5% of theirs. In narrower gaps those were 1.3%, 7% and 27%, the last mostly in a few cases. Cross-sections typically moved under twofold, but at worst by over 10⁵ (in Ge). By the later, fuller set of those repeats, about one in nine distances between the minima, and one in seven Huang–Rhys factors, moved by 10% or more. Searching 26 crossings in all coordinates changed their barriers by about 20% of their mean, and lowered 5 by over 0.1 eV. In a small cell, VASP's HSE06 repeated 172 sums of the two relaxation energies to 0.3% of their mean in the wider gaps, and to 0.5% in the narrower. In one more it ended in another electronic state, and was 55% higher. A barrier that rests on an extended curve is rough. Searching 61 defects again, with three times the random moves, found a lower state at 7 of their 183 stable charges (4%).", "definitions": "Q is the mass-weighted distance along the straight line from the higher charge's minimum (x = 0) to the lower's (x = 1). A charge's relaxation energy is its energy at the other's structure above its own minimum. Its phonon energy is from the cell's curvature along Q about that minimum, and its Huang–Rhys factor counts the phonons in its relaxation. A barrier on the curves is the least classical energy at which the two states meet, with the carrier at its band's edge. Tunnelling or a crossing off the line can make a real activation energy far lower, and a repulsive centre's field adds to it. Marcus's is (released − λ)²/4λ, for the mean relaxation energy λ, where the two are within twofold. A capture is inverted if it releases more than the final charge's relaxation energy. Light's energies are vertical ones, between the level and that band's edge. They're given where they lie in the gap and both charges keep the carrier on the defect, and don't show that it glows. A width is at half height, for a Gaussian. It takes one vibration along the line for all those in the cell, and so is narrower than they would give wherever soft and stiff ones both take part. A cross-section is for direct capture by many phonons alone, into one final structure, and is the coefficient over √(3kT/m), with the density-of-states mass. It leaves out capture through excited or hydrogen-like states, other vibrations, Auger capture and light, so a real one can be far larger. The carrier is taken to be in its band, though many oxides trap holes by themselves. A host's atom between the sites, with an empty site beside it, has sometimes just swung aside by about 1 Å, with its bonds whole. A small v is a vacancy.", "notes_with_values_in_HSE06_unless_they_name_another_method": ["Some of these results are doubtful; see the notes after them."], "band_gap_eV": {"HSE06": 8.11, "DD-r²SCAN": 10.15, "HISS": 9.45, "r²SCAN": 7.15}, "level_above_valence_band_eV": {"HSE06": 3.07, "DD-r²SCAN": 4.17, "HISS": 3.69, "r²SCAN": 2.22}, "distance_between_the_minima_u½Å": {"HSE06": 5.18, "DD-r²SCAN": 5.26, "HISS": 5.25, "r²SCAN": 5.16}, "longest_move_of_an_atom_Å": {"HSE06": 0.88, "DD-r²SCAN": 0.9, "HISS": 0.9, "r²SCAN": 0.88}, "part_of_each_relaxation_energy_from_ions_beyond_the_cell_eV": 0.39, "states": [{"charge": 2, "net_spin_μB": 1, "structure_in_HSE06": "One Al lies between the sites, with 6 O at 1.75 to 2.12 Å. One C lies between the sites, with 2 O at 1.38 to 1.40 Å, 1 Al at 1.95 Å and 1 Ca at 2.50 Å. One Ca lies 0.55 Å from a 6-fold site of Al, with 6 O at 2.13 to 2.87 Å and 1 C at 2.50 Å. A 4-fold site of O is empty, 3.23 Å from the Al, 1.53 Å from the C and 1.32 Å from the Ca. A 6-fold site of Al is empty, 1.55 Å from the Al, 1.45 Å from the C and 2.48 Å from the Ca. The two empty sites are 1.97 Å apart. Of the host's other atoms, these have drawn apart: Al–O from 1.97 to 2.60 Å.", "relaxation_energy_eV": {"HSE06": 2.11, "DD-r²SCAN": 2.29, "HISS": 2.29, "r²SCAN": 1.96}, "phonon_energy_meV": {"HSE06": 42, "DD-r²SCAN": 43, "HISS": 43, "r²SCAN": 41}, "Huang_Rhys_factor": {"HSE06": 45.0, "DD-r²SCAN": 48.0, "HISS": 48.0, "r²SCAN": 41.0}}, {"charge": 1, "net_spin_μB": 0, "structure_in_HSE06": "One C lies between the sites, with 2 O at 1.49 to 1.53 Å, 2 Al at 1.92 to 1.93 Å and 1 Ca at 2.47 Å. One Ca lies 0.49 Å from a 6-fold site of Al, with 5 O at 2.11 to 2.53 Å and 1 C at 2.47 Å. A 4-fold site of O is empty, 1.43 Å from the C and 1.41 Å from the Ca. Those two atoms are 2.47 Å apart.", "relaxation_energy_eV": {"HSE06": 2.66, "DD-r²SCAN": 2.82, "HISS": 2.81, "r²SCAN": 2.69}, "phonon_energy_meV": {"HSE06": 62, "DD-r²SCAN": 63, "HISS": 63, "r²SCAN": 62}, "Huang_Rhys_factor": {"HSE06": 40.0, "DD-r²SCAN": 42.0, "HISS": 42.0, "r²SCAN": 41.0}}], "electron_capture": {"reaction": "C_O–Ca_Al(+2) + e⁻ → C_O–Ca_Al(+1)", "centre": "attractive", "energy_released_eV": {"HSE06": 5.05, "DD-r²SCAN": 5.98, "HISS": 5.75, "r²SCAN": 4.93}, "barrier_on_the_curves_eV": {"HSE06": "over 2.5", "DD-r²SCAN": "over 2.5", "HISS": "over 2.5", "r²SCAN": 2.35}, "Marcus's_barrier_eV": {"HSE06": 0.74, "DD-r²SCAN": 1.15, "HISS": 1.01, "r²SCAN": 0.73}, "emitted_light_eV": {"HSE06": 2.38, "DD-r²SCAN": 3.17, "HISS": 2.94, "r²SCAN": 2.24}, "its_width_at_0_K_eV": {"HSE06": 0.54, "DD-r²SCAN": 0.55, "HISS": 0.55, "r²SCAN": 0.55}, "absorbed_light_that_frees_the_carrier_eV": {"HSE06": 7.16, "DD-r²SCAN": 8.27, "HISS": 8.04, "r²SCAN": 6.88}, "doubts_on_the_cross_section": "With the coupling at C_O–Ca_Al(+2) instead, HSE06 gives under 1e-24 cm². An attractive centre often captures much faster through its hydrogen-like states.", "direct_multiphonon_cross_section_at_300_K_cm²": {"HSE06": 1.6e-23, "DD-r²SCAN": "under 1e-24", "HISS": "under 1e-24", "r²SCAN": 2.3e-22}, "in_HSE06": {"coupling_eV_per_u½Å": 0.082, "coupling_taken_at": "C_O–Ca_Al(+1)", "Sommerfeld_factor_at_300_K": 20.0, "coefficient_at_300_K_cm³_per_s": 3e-16, "cross_section_cm²": {"150 K": 1.6e-23, "450 K": 3.7e-23}, "its_activation_energy_near_300_K_eV": 0.03}}, "hole_capture": {"reaction": "C_O–Ca_Al(+1) + h⁺ → C_O–Ca_Al(+2)", "centre": "repulsive", "energy_released_eV": {"HSE06": 3.07, "DD-r²SCAN": 4.17, "HISS": 3.69, "r²SCAN": 2.22}, "barrier_on_the_curves_eV": {"HSE06": 0.33, "DD-r²SCAN": 1.29, "HISS": 0.69, "r²SCAN": 0.03}, "Marcus's_barrier_eV": {"HSE06": 0.05, "DD-r²SCAN": 0.26, "HISS": 0.13, "r²SCAN": 0.0}, "emitted_light_eV": {"HSE06": 0.96, "DD-r²SCAN": 1.88, "HISS": 1.41, "r²SCAN": 0.27}, "its_width_at_0_K_eV": {"HSE06": 0.6, "DD-r²SCAN": 0.62, "HISS": 0.62}, "absorbed_light_that_frees_the_carrier_eV": {"HSE06": 5.73, "DD-r²SCAN": 6.98, "HISS": 6.5, "r²SCAN": 4.92}, "doubts_on_the_cross_section": "With the coupling at C_O–Ca_Al(+1) instead, HSE06 gives 1.1e-21 cm².", "direct_multiphonon_cross_section_at_300_K_cm²": {"HSE06": 4.6e-20, "DD-r²SCAN": 1.4e-24, "HISS": 5.7e-22, "r²SCAN": 4.5e-18}, "its_range_among_the_hybrids_in_decades": 4.5, "in_HSE06": {"coupling_eV_per_u½Å": 0.0089, "coupling_taken_at": "C_O–Ca_Al(+2)", "Sommerfeld_factor_at_300_K": 0.0013, "coefficient_at_300_K_cm³_per_s": 3.6e-13, "cross_section_cm²": {"150 K": 5e-21, "450 K": 1.6e-19}, "its_activation_energy_near_300_K_eV": 0.08}}, "agreement_between_methods": {"the_level_lies": {"in the gap's lower half": "HSE06, DD-r²SCAN, HISS and r²SCAN"}, "the_lower_barrier_on_the_curves_is": {"the hole's": "HSE06, DD-r²SCAN, HISS and r²SCAN"}, "the_electron's_capture_is": {"inverted": "HSE06, DD-r²SCAN, HISS and r²SCAN"}, "the_hole's_capture_is": {"inverted": "HSE06, DD-r²SCAN, HISS and r²SCAN"}, "range_of_λ_among_the_hybrids_as_percent_of_its_mean": 7}, "atoms_in_HSE06": {"orbital_that_takes_the_carrier": "By Löwdin's projections at x = 0.5 and one k-point, which can make like atoms differ, it has 54% on C1 (mostly p), 14% on O2 (mostly p) and 11% on O1 (mostly p), and 0% on the half of the atoms that is furthest from the defect.", "bonds_and_near_distances_that_change_most_Å_from_+2_to_+1": ["Al1–C1 2.994 → 1.931", "Al1–O6 2.028 → 2.855", "Al1–O8 2.117 → 2.920", "Al1–O7 2.078 → 2.867", "O6–Al4 2.180 → 2.002", "O2–Ca1 2.875 → 3.028"], "columns": "atom | place at x = 0, in Å from the defect's middle | move to x = 1, in Å | moments at x = 0 and 1, in μB | Bader charges likewise", "nearest_atoms": ["Al1 | -0.17 -0.72 1.96 | 0.01 0.03 -0.88 | 0.01 0.00 | 2.58 2.53", "C1 | -0.17 -0.78 -1.04 | 0.04 0.09 0.18 | 0.49 0.00 | 0.33 -0.54", "Ca1 | -0.03 1.64 -0.41 | -0.02 0.10 -0.02 | 0.04 0.00 | 1.56 1.55", "O1 | 0.43 -2.01 -0.83 | 0.08 -0.03 -0.06 | 0.12 0.00 | -1.45 -1.41", "O2 | -1.57 -0.74 -0.89 | -0.08 -0.03 -0.07 | 0.15 0.00 | -1.41 -1.39", "O3 | -0.97 0.74 1.40 | -0.01 0.04 0.04 | 0.01 0.00 | -1.69 -1.70", "O4 | -1.11 -2.13 1.35 | -0.01 -0.01 -0.02 | 0.00 0.00 | -1.72 -1.73", "O5 | 1.51 -0.78 1.30 | 0.06 -0.04 0.04 | 0.01 0.00 | -1.73 -1.74", "Al2 | -0.12 -0.65 -2.98 | -0.01 -0.01 0.20 | 0.07 0.00 | 2.54 2.54", "O6 | 0.53 -2.05 3.32 | 0.03 -0.12 0.09 | 0.00 0.00 | -1.74 -1.73", "O7 | 0.67 0.57 3.35 | 0.09 0.09 0.09 | 0.00 0.00 | -1.73 -1.72", "O8 | -1.72 -0.65 3.39 | -0.11 0.04 0.07 | 0.00 0.00 | -1.73 -1.73", "O9 | -2.02 2.16 -0.98 | -0.03 -0.01 0.01 | 0.00 0.00 | -1.67 -1.67", "Al3 | 2.45 0.67 -1.92 | -0.01 0.00 0.01 | 0.00 0.00 | 2.56 2.56", "Al4 | -0.21 -3.50 4.77 | 0.03 0.04 -0.01 | 0.00 0.00 | 2.59 2.59"]}, "curves_in_HSE06": {"columns": "x | Q in u½Å | the cell's energy in eV above its own minimum, of C_O–Ca_Al(+2) | of C_O–Ca_Al(+1). Brackets mark a point that the curve leaves out, as one charge's electrons are changing their state there or before it, and a dash one that wasn't obtained.", "points": ["-0.53 | -2.74 | 2.637 | 5.762", "-0.41 | -2.14 | 1.436 | 4.420", "-0.29 | -1.51 | 0.635 | 3.451", "-0.18 | -0.94 | 0.219 | 2.857", "0.00 | 0.00 | 0.000 | 2.270", "0.12 | 0.65 | 0.073 | 2.020", "0.25 | 1.30 | 0.245 | 1.802", "0.38 | 1.94 | 0.458 | 1.555", "0.50 | 2.59 | 0.669 | 1.245", "0.62 | 3.24 | 0.863 | 0.873", "0.75 | 3.89 | 1.057 | 0.481", "0.88 | 4.53 | 1.307 | 0.147", "1.00 | 5.18 | 1.714 | 0.000", "1.13 | 5.85 | 2.462 | 0.232", "1.20 | 6.22 | 3.124 | 0.634", "1.28 | 6.65 | 4.201 | 1.444", "1.36 | 7.05 | 5.618 | 2.653"]}, "repeats": {"HSE06_in_80_sites_at_one_k_point": {"level_above_valence_band_eV": 3.06, "distance_u½Å": 5.36, "relaxation_energies_eV": [1.98, 2.76], "barriers_eV": {"electron": 2.07, "hole": 0.37}, "sum_of_that_cell's_own_two_relaxation_energies_at_those_structures_eV": {"HSE06 in our DFT code": 3.694, "HSE06 in VASP 6.6.1, at 600 eV": 3.706, "the RPA on HSE06's orbitals, in our DFT code, for which one k-point is rough, above all in a narrow gap": 3.74}}, "HSE06_in_380_sites_at_one_k_point": {"level_above_valence_band_eV": 3.18, "distance_u½Å": 5.42, "relaxation_energies_eV": [2.23, 2.58], "barriers_eV": {"electron": "over 2.5", "hole": 0.35}, "cross_sections_at_300_K_cm²": {"electron": 2.1e-24, "hole": 1e-20}}}, "host_crystal": {"primitive_cell_Å": ["-4.7596 0.0000 0.0000", "2.3798 -4.1219 0.0000", "-2.3798 1.3740 4.3321"], "supercell_matrix": [[-2, -3, -1], [0, 2, -1], [3, 0, -1]], "nearest_image_Å": 12.7, "means_over_directions_in_r²SCAN": {"optical_permittivity": 3.1, "static_permittivity": 10.1, "mean_longitudinal_optical_phonon_meV": 108}, "masses_of_one_band_and_valley_in_HSE06": {"electron": {"density_of_states": 0.38, "harmonic_mean": 0.38}, "hole": {"density_of_states": 2.1, "harmonic_mean": 0.9}}}, "notes_on_the_results": {"notes_with_values_in_HSE06_unless_they_name_another_method": ["In C_O–Ca_Al(+2), C has left its site.", "The search for starts, in HSE06 or r²SCAN, met a state well under its own lowest C_O–Ca_Al(+2), at this charge or another, in which the host had rearranged further or another defect had formed. That state wasn't taken as a start.", "In C_O–Ca_Al(+1), C has left its site.", "When the search's C_O–Ca_Al(+2), which is 0.74 eV above the lowest, was given an electron, it relaxed to a state 0.84 eV above the lowest C_O–Ca_Al(+1).", "In HSE06, DD-r²SCAN and HISS the bound on the electron's barrier holds only on this straight line. Two parabolas with the mean relaxation energy would cross at under half that height, so a bent path may be far lower.", "In HSE06, DD-r²SCAN, HISS and r²SCAN an atom moves by over 0.6 Å, so one straight vibration describes the change only roughly."]}, "run_times": ["HSE06 relaxation and search for lower electronic states in our DFT code, 4 runs (190 atoms): 22 to 27 s each on one H100.", "HSE06 in our DFT code: both charges' relaxations, the points of both curves, and the searches for lower electronic states, 3 runs (80 to 380 atoms): 117 to 530 s each on one H100.", "HSE06 relaxation of the perfect supercell, and band edges in the primitive cell, in our DFT code, 3 runs (80 to 380 atoms): 9 to 22 s each on one H200.", "HSE06 electron–phonon couplings with the band edges in our DFT code, 2 runs (190 to 380 atoms): 102 to 368 s each on one H100.", "DD-r²SCAN in our DFT code: both charges' relaxations, the points of both curves, and the searches for lower electronic states (190 atoms): 229 s on one H100.", "DD-r²SCAN relaxation of the perfect supercell, and band edges in the primitive cell, in our DFT code (190 atoms): 14 s on one H200.", "HISS in our DFT code: both charges' relaxations, the points of both curves, and the searches for lower electronic states (190 atoms): 256 s on one H100.", "HISS relaxation of the perfect supercell, and band edges in the primitive cell, in our DFT code (190 atoms): 28 s on one H200.", "r²SCAN in our DFT code: both charges' relaxations, the points of both curves, and the searches for lower electronic states (190 atoms): 752 s on 32 vCPUs (Intel Xeon 6975P-C).", "r²SCAN relaxation of the perfect supercell, and band edges in the primitive cell, in our DFT code (190 atoms): 12 s on 32 vCPUs (AMD EPYC).", "two points in the RPA on HSE06's orbitals in our DFT code, in the small cell, 2 runs (80 atoms): 75 to 121 s each on one H100."]}